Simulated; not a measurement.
{"formula": "La5IrAu2", "space_group": "Pbam", "property": "plasma frequency and Fermi velocity", "method": {"name": "r²SCAN", "program": "The DFT code and BoltzTraP2 26.3.1", "known_error": "In our tests on 28 metals, its plasma frequencies missed the measured ones by 13% in the median and were mostly too high, most of all in the magnets Fe and FeSn, at 1.7 and 2.6 times the measured."}, "notes": ["BoltzTraP2 interpolated the bands from 3616 irreducible k-points. The sums over the Fermi surface are at 300 K, without spin–orbit coupling. The plasma frequency is Drude's, unscreened. All electrons are taken to have one mean free path λ, which isn't calculated. Correlations that make electrons heavier are left out."], "caution": "The crystal's structure or ground state is in some doubt; see the notes after the results.", "values": {"plasma_frequency_eV": 2.24, "rms_fermi_velocity_1e5_m_per_s": 2.44, "resistivity_times_mean_free_path_1e-16_ohm_m2": 25.8, "lowest_plasma_frequency_eV": 1.99, "highest_plasma_frequency_eV": 2.55, "resistivity_times_mean_free_path_along_best_axis_1e-16_ohm_m2": 19.8, "resistivity_times_mean_free_path_along_worst_axis_1e-16_ohm_m2": 31.9}, "structure": {"cell": {"a": 9.201, "b": 12.354, "c": 4.241}, "sites": [["La", "2a", 0, 0, 0], ["La", "4g", 0.144, 0.296, 0], ["La", "4h", 0.1784, 0.5796, 0.5], ["Ir", "2c", 0, 0.5, 0], ["Au", "4h", 0.0734, 0.8242, 0.5]], "relaxed_in": "r²SCAN", "starting_structure": "a calculated one from the Alexandria database"}, "ground_state": {"method": "r²SCAN", "program": "dft", "energy_above_hull_meV_per_atom": 16, "magnetic_order": "none"}, "notes_on_the_results": {"notes": ["The plasma frequency is 2.55 eV along c, 2.15 along b and 1.99 along a, with a root mean square of 2.24. On their own k-mesh, these sums have 0.97 states per eV and atom at the Fermi level.", "The resistivity times λ is 19.8 × 10⁻¹⁶ Ω m² along c, 29.0 along b and 31.9 along a, with a harmonic mean of 25.8.", "The remaining notes are on the crystal's structure and ground state.", "The crystal lies 16 meV per atom above another structure of this formula, one built by analogy with a form of La₅IrSb₂, in space group Pnma."]}, "run_times": {"this_property": ["r²SCAN single point with band energies, 16 runs (16 atoms, 120 k-points): from 27 s (bands at 40 k-points) to 1.9 min (bands at 724 k-points) on 16 vCPUs (AMD EPYC), summing to 20 min.", "BoltzTraP2, band interpolation and Boltzmann transport, 5 runs (16 atoms): from 3 s (14 bands, 216 irreducible k-points) to 14 s (14 bands, 1,386 irreducible k-points) on 4 vCPUs (AMD EPYC), summing to 31 s.", "BoltzTraP2, band interpolation and Boltzmann transport (16 atoms, 14 bands, 3,616 irreducible k-points): 59 s on 32 vCPUs (AMD EPYC).", "Together these used 5.9 vCPU-hours."]}}